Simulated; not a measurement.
{"formula": "AgAl3As2Te2", "space_group": "P-4m2", "property": "point defect", "of": {"defect": "Te on As's site"}, "method": {"name": "DD-RSH-CAM supercell at one k-point, with the atoms held where r²SCAN+rVV10 left them after a search in PBEsol, and corrected for its size", "program": "VASP 6.6.1, with our DFT code for the band gap and the permittivities, and pydefect 0.10.1 for the correction"}, "notes": ["Charges from +1 to −1 were calculated, in a supercell of 64 atoms whose images lie 11.7 Å apart. There, at one mean-value k-point, away from Γ, VASP relaxed twelve defect structures with PBEsol, and then, with r²SCAN+rVV10, the best at each charge that the defect held. A relaxation stops, often at its first step in the second functional, once it is predicted to gain under 4 meV more in the first or 8 meV in the second, and that gain is counted. One that runs out of steps may have up to 50 meV left. The size correction (after Kumagai and Oba) uses a static permittivity of 9.8.", "Only the nearest neighbours are listed, so longer bonds may be left out.", "The remaining notes are on the crystal's structure and ground state.", "r²SCAN+rVV10 puts Cu's and Ag's filled d levels too high, so such a compound's gap is typically 0.6 to 1.1 eV too narrow, and can close."], "structure": {"cell": {"a": 4.123, "c": 12.369}, "sites": [["Ag", "1a", 0, 0, 0], ["Al", "1d", 0, 0, 0.5], ["Al", "2f", 0.5, 0.5, 0.2775], ["As", "2g", 0, 0.5, 0.3886], ["Te", "2g", 0, 0.5, 0.8522]], "relaxed_in": "r²SCAN+rVV10", "starting_structure": "a calculated one, made by putting other elements into a structure from the Materials Project or the Crystallography Open Database and relaxing it with the learned potential PET-OMat"}, "values": {"host_band_gap_eV": 1.73, "stable_charges": [1, -1], "transition_levels": [{"charges": "+1/-1", "above_valence_band_eV": 1.53, "below_conduction_band_eV": 0.2}]}, "ground_state": {"method": "r²SCAN+rVV10", "program": "our DFT code", "energy_above_hull_meV_per_atom": 32, "magnetic_order": "none"}, "notes_on_the_results": {"notes": ["VASP then ran DD-RSH-CAM on two of the defect's structures and on the perfect cell, with the atoms held. Those are the states that were stable in r²SCAN or might become so, and the hybrid hasn't tested any other charge. The valence-band top is the perfect cell's highest level, moved by r²SCAN's step from its k-point to the true top, and the gap of 1.7 eV is DD-RSH-CAM's by our DFT code. These values leave out spin–orbit coupling, which narrows the ground state's gap by 0.03 eV. DD-RSH-CAM's share of exact exchange falls from 100% at short range to 12% at long range, which is the inverse of the crystal's electronic permittivity, and is half way between at 0.4 Å.", "As the Fermi level rises through the gap, the defect's charge goes from +1 to −1. (+1/−1) lies 1.53 eV above the valence-band top and 0.20 eV below the conduction-band bottom. It takes more than one electron at once (negative U), and there the charge 0 lies 0.14 eV higher by a hydrogen-like estimate.", "Counting from the valence-band top, the study from r²SCAN+rVV10's energies, in HSE06's gap of 1.5 eV, has (+1/−1) at 1.36 eV. That puts (+1/−1) 0.17 eV below HSE06's conduction-band bottom.", "At a charge of +1, it has 4 Al at 2.71 Å, where As had 4 Al at 2.48 Å. At a charge of −1, it has 3 Al at 2.66 Å, where As had 4 Al at 2.48 Å (of which 1 Al is now 3.61 Å away), and one Al atom has moved 1.2 Å away from the defect's site."], "on_the_method": {"known_error": "This sort of defect wasn't checked systematically, but donors' levels deeper than 0.1 eV were 0.4 eV from measured ones on average, and anion vacancies' 0.2 eV."}}, "run_times": {"this_property": ["Our DFT code, r²SCAN DFPT permittivity and Born charges with their ground state (8 atoms, 128 k-points, 432-point k-mesh for the density and further k-points of its own for the field's response): 34 s on 16 vCPUs (AMD EPYC).", "Our DFT code, RPA@r²SCAN dielectric matrix at one q-point with its ground state (8 atoms, 4 k-points, 877 empty bands, 150 eV screening cutoff): 12 s on 16 vCPUs (AMD EPYC).", "Our DFT code, DD-RSH-CAM single point (8 atoms, 147 k-points): 93 s on 16 vCPUs (AMD EPYC).", "Our DFT code, DD-RSH-CAM's screened stand-in single point with band energies (8 atoms, 147 k-points, bands at 3 k-points): 1.9 min on 16 vCPUs (AMD EPYC).", "Our DFT code, r²SCAN single point, 2 runs (8 atoms): 10 s (50 k-points) and 10 s (243 k-points) on 4 vCPUs.", "Our DFT code, r²SCAN single point with band energies, 2 runs (8 atoms, 50 k-points): 9 s (bands at 10 k-points) and 12 s (bands at 42 k-points) on 4 vCPUs (AMD EPYC).", "Our DFT code, HSE06 single point with band energies (8 atoms, 147 k-points, bands at 3 k-points): 1.8 min on 16 vCPUs (AMD EPYC).", "Our DFT code, r²SCAN single point with band energies (8 atoms, 147 k-points, bands at 4 k-points): 8 s on 4 vCPUs (AMD EPYC).", "Our DFT code, r²SCAN DFPT Γ-point phonons, permittivity and Born charges with their ground state (8 atoms, 128 k-points, 432-point k-mesh for the density and further k-points of its own for the field's response): 54 s on 16 vCPUs (AMD EPYC).", "pydefect, finite-size charge corrections, 13 runs: 2 to 3 s each on 4 vCPUs (AMD EPYC), summing to 30 s.", "Its runs, timed or not, include those on the perfect crystal, and the semilocal search for the defect's structures."]}}